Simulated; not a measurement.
{"formula": "ScReGe2", "space_group": "Pbam", "property": "electric field gradients and quadrupole couplings", "method": {"name": "r²SCAN", "program": "dft", "known_error": "In our tests on 74 crystals, 83 quadrupole couplings of various elements lay typically 10% from the measured ones, and within 25% four times in five, though small ones can be far off."}, "notes": ["The gradients are for atoms at rest. Vzz is the tensor's principal value of largest size. A coupling is the size of eQVzz/h, for the isotope's tabulated quadrupole moment Q (Stone, IAEA, INDC(NDS)-0833, 2021). A site's number counts its element's sites in the structure's order. The gradients are calculated with harder PAW data than usual, which can change the gradients at elements other than Re by about a tenth.", "Spin–orbit coupling is left out, which can move the gradients at and beside Re. In our tests it moved some heavy elements' by next to nothing, and Bi's in Bi₂Se₃ by over half."], "caution": "Some of these results are doubtful; see the notes after them.", "values": {"sites": {"Sc1": {"Vzz_1e21_V_per_m2": 0.6, "asymmetry": 0.05, "isotope": "45Sc", "quadrupole_coupling_size_MHz": 3.2, "highest_NQR_line_MHz": 0.686}, "Sc2": {"Vzz_1e21_V_per_m2": 2.47, "asymmetry": 0.39, "isotope": "45Sc", "quadrupole_coupling_size_MHz": 13.2, "highest_NQR_line_MHz": 2.77}, "Re1": {"Vzz_1e21_V_per_m2": -16.4, "asymmetry": 0.36, "Vzz_axis": "along b", "isotope": "187Re", "quadrupole_coupling_size_MHz": 771, "highest_NQR_line_MHz": 226}, "Re2": {"Vzz_1e21_V_per_m2": -6.45, "asymmetry": 0.58, "Vzz_axis": "at 60° to its shortest bond (to Ge)", "isotope": "187Re", "quadrupole_coupling_size_MHz": 303, "highest_NQR_line_MHz": 85.9}, "Ge1": {"Vzz_1e21_V_per_m2": -10.9, "asymmetry": 0.27, "isotope": "73Ge", "quadrupole_coupling_size_MHz": 51.8, "highest_NQR_line_MHz": 8.59}, "Ge2": {"Vzz_1e21_V_per_m2": -5.17, "asymmetry": 0.46, "isotope": "73Ge", "quadrupole_coupling_size_MHz": 24.5, "highest_NQR_line_MHz": 4.01}, "Ge3": {"Vzz_1e21_V_per_m2": -17.6, "asymmetry": 0.95, "isotope": "73Ge", "quadrupole_coupling_size_MHz": 83.5, "highest_NQR_line_MHz": 12.8}, "Ge4": {"Vzz_1e21_V_per_m2": -10.7, "asymmetry": 0.89, "isotope": "73Ge", "quadrupole_coupling_size_MHz": 50.8, "highest_NQR_line_MHz": 7.91}, "Ge5": {"Vzz_1e21_V_per_m2": 5.86, "asymmetry": 0.53, "isotope": "73Ge", "quadrupole_coupling_size_MHz": 27.8, "highest_NQR_line_MHz": 4.52}}}, "structure": {"cell": {"a": 9.418, "b": 10.165, "c": 8.32}, "sites": [["Sc", "4g", 0.1654, 0.1777, 0], ["Sc", "8i", 0.1707, 0.4519, 0.2441], ["Re", "4e", 0, 0, 0.2434], ["Re", "8i", 0.0779, 0.7485, 0.2497], ["Ge", "4g", 0.0415, 0.6179, 0], ["Ge", "4g", 0.1412, 0.9014, 0], ["Ge", "4h", 0.0343, 0.6197, 0.5], ["Ge", "4h", 0.1343, 0.9129, 0.5], ["Ge", "8i", 0.1739, 0.1805, 0.3472]], "relaxed_in": "r²SCAN", "starting_structure": "a calculated one from the Materials Project"}, "ground_state": {"method": "r²SCAN", "program": "dft", "energy_above_hull_meV_per_atom": 0, "magnetic_order": "none"}, "notes_on_the_results": {"notes": ["By Löwdin's projections, Re1's d orbitals hold 6.13 electrons, and dxy + dx²−y² − (dxz + dyz)/2 − dz² is +0.30, with z along the axis of Vzz; Re2's d orbitals hold 6.21 electrons, and dxy + dx²−y² − (dxz + dyz)/2 − dz² is +0.14, with z along the axis of Vzz. These counts move charge from anions to cations, so they compare only between sites with like neighbours, and to about 0.03 electron. A positive imbalance makes Vzz more positive, but uneven p orbitals, which aren't counted, often outweigh it.", "At Sc1, Sc2, Ge1, Ge2, Ge3, Ge4 and Ge5, a coarser mesh of k-points may change the gradient by up to a quarter, or by 0.04 × 10²¹ V/m² where it is small.", "Where the asymmetry is near 1, Vzz's sign and axis say little."]}, "run_times": {"this_property": ["r²SCAN single point with electric field gradients, 2 runs (48 atoms, 800 eV cutoff): 4.5 min (72 k-points) and 6.8 min (128 k-points) on 16 vCPUs (Intel Xeon).", "r²SCAN single point (48 atoms, 120 k-points): 56 s on 16 vCPUs (AMD EPYC).", "Together these used 3.3 vCPU-hours."]}}